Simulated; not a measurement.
{"reaction": "InBr3 + HF → InFBr2 + HBr", "what": "Exchange of Br in indium tribromide with HF, in the gas", "about": "Each species is calculated as one uncharged molecule in vacuum, in its lowest form found, whatever its form in a real solid, liquid or vapour. Molecules are chosen to fill series, and some have never been made.", "series": ["Exchange of Br in MBr3 with HF, in the gas", "Exchange of X in InX3 with HF, in the gas", "Exchange of Br in InBr3 with a co-reactant, in the gas"], "method": {"program": "The DFT code, in Gaussian basis sets, with all electrons and scalar relativity (X2C).", "structures": "Shapes, conformers and spins were searched with the learned potential OrbMol-v2. The lowest few of each spin were then relaxed in PBE0-D3(BJ), which also gave the harmonic vibrations. That used x2c-TZVPPall on C and H, and the energies' basis on other atoms.", "energies": "Single points on those structures, each with a search for lower electronic states, in x2c-TZVPPall (quadruple zeta from K on) with added diffuse functions, and with no counterpoise correction. Open shells are unrestricted, and so is a singlet where that lowers it. Each species has the spin that is lowest in ωB97M-V, which is the main method. ωB97M(2) is a double hybrid.", "CCSD(T)": "On restricted Hartree–Fock orbitals, in x2c-TZVPPall, plus MP2's change on going to x2c-QZVPPall with added diffuse functions. Hf to Hg instead have cc-pwCVTZ-PP and cc-pwCVQZ-PP, with core potentials. The valence is correlated, with any shells just under it, and the rest is frozen. It isn't extrapolated to a complete basis.", "thermal_terms": "An ideal gas at 1 bar, of rigid rotors with PBE0-D3(BJ)'s unscaled harmonic vibrations. The entropy of modes under about 100 cm⁻¹ is damped by Grimme's formula. Only one conformer counts, so entropies and free energies of floppy molecules are rough. All the methods share these terms, and the spin–orbit shift.", "charges_and_bond_orders": "Intrinsic charges and spin populations come from the DFT code's own form of intrinsic atomic orbitals, and bond orders are Wiberg–Mayer indices in similar orbitals.", "spin_orbit_coupling": "Its shift is that of self-consistent two-component PBE0, in a triple-zeta basis with spin–orbit core potentials on heavy atoms. A light degenerate radical has its first-order lowering instead, and a free F, Cl or Br atom has its hydride's shift plus that lowering (an atom's from the DFT code's built-in PBE atom)."}, "check_against_measurements": "This reaction counts as unchecked, as the check had too few cases like it. On 30 measured exchange enthalpies (nearly all the mean, per ligand, of replacing all of a centre's halides, methyls or hydrides with HF or water), ωB97M-V is off by a mean of 5 kJ/mol (11%), and passes the marks that were set beforehand.", "check_of_the_search": "Of 139 random reactions that were searched again, with 2.5 times the effort and other random starts, 0 of 263 species and 2 of 32 saddles came out over 4 kJ/mol lower. The largest fall in a barrier was 41 kJ/mol (13%). The reaction enthalpies moved by a mean of 0.1 kJ/mol (0.04%). That leaves out 1 whose repeat hadn't ended.", "products_less_reactants": {"enthalpy_at_298_K_kJ_per_mol": {"ωB97M-V": 70.5, "PBE0-D3(BJ)": 78.5, "r²SCAN-D4": 67.2, "ωB97M(2)": 73.3, "CCSD(T)": 77.1}, "agreement": "The 5 values agree on its sign. They span 11 kJ/mol, or 16% of ωB97M-V's.", "its_parts_kJ_per_mol": {"ωB97M-V electronic energy": 77.5, "spin–orbit shift": 0.6, "PBE0-D3(BJ) zero-point energy": -6.3, "heating to 298 K": -1.3}, "PBE0-D3(BJ)_entropy_at_298_K_J_per_mol_K": 17, "ωB97M-V_Gibbs_energy_at_1_bar_kJ_per_mol": {"298 K": 65, "500 K": 61, "700 K": 57}, "D3(BJ)_dispersion's_part_of_PBE0's_value_kJ_per_mol": 3.8}, "barrier": {"path": "One step, in the reactant's spin, in which one molecule of the co-reactant binds to the centre, and passes a hydrogen to the leaving ligand's donor atom. No other mechanism was searched, and one may be faster. Any complex of the two reactants isn't calculated here. Where a Lewis acid meets a base such as NH3 or H2O, the barrier from their complex can be higher by 100 kJ/mol or more.", "search": "It's the lowest found in 80 tries with the learned potential OrbMol-v2, refined in ωB97M-V. It was followed downhill to both sides in ωB97M-V too. ", "check_against_measurements": "This kind of step is unchecked, as the check had no such case. A check on 9 measured activation energies (of β-hydride elimination from alkyls of B, Al and Ga, and of the decay of SiH4, Si2H6 and GeH4) missed its marks, as only 5 gave a saddle in PBE0. With ωB97M-V added for such saddles, 9 of the same cases give one, and ωB97M-V is off by a mean of 10 kJ/mol (6.3%), and most on Si2H6, whose saddle lies under its products. Its changes between like molecules are 83% off, and too few are clear for a verdict.", "notes": ["PBE0-D3(BJ) gave no saddle here that could be followed down to both sides, so for this barrier the structures and vibrations of the saddle and the reactants are ωB97M-V's.", "In enthalpy the saddle lies below the separate products, so parting those takes more than this barrier."], "from_the_separate_reactants_to_the_saddle_without_tunnelling": {"enthalpy_at_298_K_kJ_per_mol": {"ωB97M-V": 26.6, "PBE0-D3(BJ)": 29.6, "r²SCAN-D4": 13.6, "ωB97M(2)": 29.1, "CCSD(T)": 33.3}, "agreement": "The 5 values agree on its sign. They span 20 kJ/mol, or 74% of ωB97M-V's.", "its_parts_kJ_per_mol": {"ωB97M-V electronic energy": 34.0, "spin–orbit shift": 0.7, "ωB97M-V zero-point energy": -3.5, "heating to 298 K": -4.6}, "ωB97M-V_entropy_at_298_K_J_per_mol_K": -130, "ωB97M-V_Gibbs_energy_at_1_bar_kJ_per_mol": {"298 K": 65, "500 K": 93, "700 K": 120}, "D3(BJ)_dispersion's_part_of_PBE0's_value_kJ_per_mol": -4.8}, "saddle_in_ωB97M-V_with_PBE0's_charges_and_orders": {"imaginary_wavenumber_cm⁻¹": 149, "breaking": [{"bond": "F–H", "length_Å": 1.596, "order": 0.13}, {"bond": "In–Br", "length_Å": 2.822, "order": 0.37}], "forming": [{"bond": "Br–H", "length_Å": 1.487, "order": 0.79}, {"bond": "In–F", "length_Å": 2.013, "order": 0.46}], "moving_hydrogen's_intrinsic_charge_e": 0.25, "centre's_intrinsic_charge_e": 0.98, "atoms_Å": "In 0.000 0.000 0.000; Br -0.079 -1.233 -2.086; Br -0.356 2.730 -0.620; Br -1.251 -0.452 2.027; F 1.739 0.964 0.312; H 0.986 2.292 -0.155"}}, "rates": {"method": "Transition-state theory for this one path, with no tunnelling or recrossing, for a free precursor molecule in 100 Pa of the co-reactant. It's capped where the step or its reverse would outrun the collisions of hard spheres 5 Å across. Where the two bind by over about 90 kJ/mol, most of the precursor can be held as their complex, and reacts more slowly than this. It's the forward rate alone, in the high-pressure limit, so a small molecule at a reactor's pressure can be far slower, and a surface far faster. The rates aren't checked against measurements, and an error of 10 kJ/mol changes one 8-fold at 300 °C. The methods share their entropies, whose error can be tenfold too, and isn't in the spread.", "200 °C": {"log10_of_the_rate_per_s": {"ωB97M-V": -0.2, "PBE0-D3(BJ)": -1.0, "r²SCAN-D4": 0.2, "ωB97M(2)": -0.5, "CCSD(T)": -0.9}, "spread_across_methods_in_powers_of_ten": 1.2, "in_ωB97M-V": {"set_by": "the products' parting", "ΔH_kJ_per_mol": 70, "log10_of_the_prefactor_of_exp(−ΔH/RT)_per_s": 7.6}}, "300 °C": {"log10_of_the_rate_per_s": {"ωB97M-V": 0.7, "PBE0-D3(BJ)": 0.4, "r²SCAN-D4": 1.5, "ωB97M(2)": 0.5, "CCSD(T)": 0.1}, "spread_across_methods_in_powers_of_ten": 1.4, "in_ωB97M-V": {"set_by": "the saddle", "ΔH_kJ_per_mol": 26, "log10_of_the_prefactor_of_exp(−ΔH/RT)_per_s": 3.1}}, "400 °C": {"log10_of_the_rate_per_s": {"ωB97M-V": 1.1, "PBE0-D3(BJ)": 0.9, "r²SCAN-D4": 2.1, "ωB97M(2)": 0.9, "CCSD(T)": 0.6}, "spread_across_methods_in_powers_of_ten": 1.5, "in_ωB97M-V": {"set_by": "the saddle", "ΔH_kJ_per_mol": 27, "log10_of_the_prefactor_of_exp(−ΔH/RT)_per_s": 3.2}}}, "species": [{"species": "InBr3", "name": "indium tribromide", "formula": "Br3In", "spin": "singlet", "starts_relaxed": {"by the learned potential": 16, "by DFT, until clearly higher": 3}, "in_PBE0-D3(BJ)": {"bonds_to_the_centre": [{"ligand": "Br", "count": 3, "distances_Å": {"In–Br": 2.436}, "bond_order": 0.98, "relaxed_force_constant_N_per_m": 194, "ligand's_intrinsic_charge_e": -0.27}], "angles_degrees": {"Br–In–Br": [120]}, "centre's_charge_e": {"intrinsic": 0.81, "Bader": 1.43}, "dipole_moment_D": 0.01, "highest_filled_level_eV": -8.71, "orbital_gap_eV": 5.73, "zero_point_energy_kJ_per_mol": 5.9, "entropy_at_298_K_J_per_mol_K": 365, "strongest_harmonic_infrared_bands_[cm⁻¹,km/mol]": [[285, 93]], "atoms_Å": "In 0.000 0.000 0.000; Br 0.646 -1.495 -1.812; Br -0.033 2.409 -0.359; Br -0.618 -0.919 2.170"}}, {"species": "HF", "name": "hydrogen fluoride", "formula": "HF", "smiles": "F", "spin": "singlet"}, {"species": "InFBr2", "name": "dibromofluoroindium", "formula": "Br2FIn", "spin": "singlet", "starts_relaxed": {"by the learned potential": 16, "by DFT, until clearly higher": 3}, "in_PBE0-D3(BJ)": {"bonds_to_the_centre": [{"ligand": "F", "count": 1, "distances_Å": {"In–F": 1.931}, "bond_order": 0.63, "relaxed_force_constant_N_per_m": 352, "ligand's_intrinsic_charge_e": -0.59}, {"ligand": "Br", "count": 2, "distances_Å": {"In–Br": 2.424}, "bond_order": 1.02, "relaxed_force_constant_N_per_m": 202, "ligand's_intrinsic_charge_e": -0.26}], "angles_degrees": {"Br–In–Br": [126], "Br–In–F": [117]}, "centre's_charge_e": {"intrinsic": 1.12, "Bader": 1.63}, "dipole_moment_D": 1.42, "highest_filled_level_eV": -8.96, "orbital_gap_eV": 5.9, "zero_point_energy_kJ_per_mol": 8.4, "entropy_at_298_K_J_per_mol_K": 357, "strongest_harmonic_infrared_bands_[cm⁻¹,km/mol]": [[100, 16], [113, 22], [235, 4], [296, 53], [607, 89]], "atoms_Å": "In 0.000 0.000 0.000; F -0.449 -0.094 -1.876; Br 1.764 1.538 0.631; Br -1.252 -1.430 1.505"}}, {"species": "HBr", "name": "hydrogen bromide", "formula": "HBr", "smiles": "Br", "spin": "singlet"}], "run_times": ["search over shapes, conformers and spins, with the learned potential OrbMol-v2, 4 runs (2 to 4 atoms): 10 to 31 s each on 4 vCPUs (AMD EPYC).", "PBE0-D3(BJ) relaxations and vibrations, in the DFT code, 4 runs (2 to 4 atoms): 4 to 284 s each on 4 vCPUs (AMD EPYC).", "single points in four functionals, with PBE0's charges and bond orders, in the DFT code, 7 runs (2 to 6 atoms): 6 to 318 s each on 4 vCPUs (AMD EPYC, Intel Xeon).", "PBE0 single points without and with spin–orbit coupling, in the DFT code, 7 runs (2 to 6 atoms): 3 to 43 s each on 4 vCPUs (AMD EPYC, Intel Xeon).", "CCSD(T) in a triple-zeta basis, and MP2 in a quadruple-zeta one, in the DFT code, 3 runs (4 to 6 atoms): 24 to 160 s each on 16 vCPUs (AMD EPYC, Intel Xeon).", "CCSD(T) in a triple-zeta basis, and MP2 in a quadruple-zeta one, in the DFT code, 3 runs (2 atoms): 3 s each on 4 vCPUs (AMD EPYC).", "CCSD(T) in a triple-zeta basis, and MP2 in a quadruple-zeta one, in the DFT code (4 atoms): 34 s on 8 vCPUs (AMD EPYC).", "search for the saddle point, with the learned potential OrbMol-v2, 2 runs (6 atoms): 127 to 136 s each on 4 vCPUs (AMD EPYC).", "PBE0-D3(BJ) saddle search and vibrations, in the DFT code (6 atoms): 1,538 s on 4 vCPUs (Intel Xeon).", "ωB97M-V saddle search, relaxations and vibrations, in the DFT code (6 atoms): 1,167 s on 8 vCPUs (Intel Xeon)."]}